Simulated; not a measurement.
{"material": "amorphous Si₈₁K₁₃Ti₆ oxide", "family": "silicate glasses and oxynitrides", "design": {"base": "Si", "second": "Ti", "second_percent": 6, "third": "K", "third_percent": 13, "fourth": null, "fourth_percent": 0, "nitrogen": 0}, "nominal_atomic_percent": {"K": 4.63, "O": 64.35, "Si": 28.88, "Ti": 2.14}, "method": "One cell of this glass, which learned potentials quenched from the melt and DFT then relaxed. One cell's values scatter about the glass's. Springs kept the hot anions from pairing. So fast a quench leaves more disorder than a real glass has, and the composition may really crystallise or unmix. VASP then calculated the cells in r²SCAN+rVV10 at one k-point, without spin. A cell counts as relaxed if no force is over 0.15 eV/Å. A learned potential proposes how the ions follow a strain or a field, and directions in which it slides are pinned. That can leave one cell's modulus a fifth too high. The moduli are Voigt's averages, an upper bound. Neighbours are counted within 1.32 times the cation's usual distance to its three nearest anions, and their means are over the cations. The mean bond length averages each kind of bond's median. The formation energy is from the elements' crystals and molecules, whose runs had their own cutoff and k-meshes, with no correction. The electrons' responses are plain r²SCAN's. The spectrum is of independent electrons on a finer mesh, with the empty bands raised by HSE06's shift. Tauc's line is fitted where α is 30,000 to 200,000 per cm, and no gap is given where it ends well below the cells' lowest transitions. The index is at 633 nm, from ε∞ in a finite field, with that spectrum's dispersion.", "check_against_measurements": {"summary": "Against measurements on dense films and bulk glasses of oxides and oxynitrides, this method's mean error, and its root-mean-square error in a change, were: density 1% low and 5% (45 cases); Young's modulus 18% low and 21% (29 cases); index 1% high and 3% (34 cases); dielectric constant κ 3% low and 37% (76 cases); Tauc gap 13% low and 23% (31 cases, and 1 with no value). Over amorphous materials of all sorts, they were 1% high and 2% for 50 bond lengths, and 1% high and 13% for 53 coordination numbers. No formation energy or thermal conductivity was compared.", "properties": {"density": {"bar": "met", "least_change_taken_as_resolved": "12%"}, "Young's modulus": {"bar": "missed, with an error in a change of 21% (23% among films), against a bar of 11% and 64% for predicting no change", "least_change_taken_as_resolved": "26%"}, "refractive index": {"bar": "missed, with an error in a change of 4.1% among films, against a bar of 3.5% and 19% for predicting no change", "least_change_taken_as_resolved": "7%"}, "dielectric constant κ": {"bar": "missed, with an error in a change of 37% (45% among films), against a bar of 15% and 90% for predicting no change", "least_change_taken_as_resolved": "57%"}, "Tauc gap": {"bar": "missed, with an error in a change of 23%, against a bar of 9% and 39% for predicting no change", "least_change_taken_as_resolved": "26%"}, "mean bond length": {"bar": "missed, with an error in a change of 2.7% among films, against a bar of 2% and 22% for predicting no change", "least_change_taken_as_resolved": "4%"}, "mean coordination number": {"bar": "missed, with an error in a change of 13% (15% among films), against a bar of 10% and 69% for predicting no change", "least_change_taken_as_resolved": "17%"}}}, "atoms_in_the_cell": {"K": 4, "O": 64, "Si": 29, "Ti": 2}, "density_g_per_cm3": 2.196, "youngs_modulus_gpa": 60.032, "mean_coordination": 4.4, "mean_bond_length_angstrom": 1.89, "formation_energy_ev_per_atom": -2.981, "static_dielectric_constant": 4.511, "refractive_index": 1.48, "bulk_modulus_gpa": 35.489, "shear_modulus_gpa": 24.642, "electronic_dielectric_constant": 2.161, "hse06_gap_between_levels_at_gamma_ev": 4.842, "failures": [], "structure_from_the_learned_potential": {"cubic_cell_side_angstrom": 11.678, "positions_angstrom": {"K": [[6.335, 5.244, 11.285], [3.746, 5.399, 2.946], [11.508, 5.219, 3.735], [3.591, 2.948, 1.033]], "O": [[9.074, 4.165, 11.355], [9.756, 0.569, 5.874], [0.437, 11.171, 5.479], [8.109, 9.865, 8.848], [5.724, 3.34, 6.25], [7.912, 9.86, 11.507], [5.499, 11.051, 7.621], [3.736, 9.314, 8.646], [1.855, 5.015, 10.171], [5.239, 7.663, 6.603], [5.728, 10.121, 10.049], [8.052, 8.85, 2.24], [10.776, 2.854, 1.236], [5.146, 9.937, 5.248], [7.165, 4.623, 4.419], [7.417, 6.263, 2.408], [2.297, 9.908, 4.08], [1.748, 3.441, 3.053], [2.507, 7.769, 6.842], [7.333, 11.322, 5.762], [7.612, 2.876, 9.834], [3.692, 0.165, 9.31], [2.517, 8.103, 2.129], [10.972, 6.297, 10.52], [6.542, 7.963, 4.254], [9.957, 1.763, 10.725], [0.462, 6.733, 8.155], [5.067, 0.87, 5.485], [9.877, 3.47, 8.8], [10.056, 9.692, 4.935], [3.838, 6.508, 9.3], [8.606, 3.911, 2.337], [7.398, 0.362, 10.087], [1.455, 5.108, 6.155], [0.111, 0.489, 0.471], [0.285, 11.001, 2.819], [10.189, 10.122, 1.115], [10.163, 8.306, 9.085], [8.137, 4.293, 6.862], [3.86, 5.455, 0.141], [7.827, 1.341, 7.682], [0.727, 2.716, 10.815], [8.757, 8.395, 6.76], [5.927, 4.082, 2.049], [3.605, 2.049, 7.295], [5.505, 1.955, 9.018], [0.207, 7.455, 1.121], [3.984, 7.86, 4.218], [1.142, 9.779, 0.59], [2.086, 0.885, 3.963], [3.556, 2.906, 4.816], [2.267, 7.523, 11.188], [10.955, 7.301, 5.859], [10.772, 4.134, 6.52], [9.377, 7.722, 0.322], [10.424, 5.49, 1.349], [9.626, 5.934, 8.238], [9.031, 7.366, 4.197], [1.031, 2.627, 5.59], [1.044, 3.383, 8.208], [7.885, 2.232, 5.237], [1.438, 7.348, 4.444], [10.401, 10.321, 7.456], [3.066, 2.682, 9.781]], "Si": [[7.737, 7.61, 3.248], [7.319, 10.432, 10.133], [1.288, 11.172, 4.089], [9.167, 3.061, 10.17], [5.242, 8.329, 5.119], [0.693, 3.773, 6.669], [11.279, 1.925, 11.666], [4.646, 10.578, 8.924], [2.491, 8.33, 3.758], [0.007, 10.744, 1.253], [3.929, 1.702, 8.834], [10.602, 10.863, 5.928], [9.695, 4.061, 1.18], [1.64, 3.5, 9.712], [8.22, 0.943, 6.145], [9.694, 8.176, 5.428], [7.054, 1.567, 9.081], [2.037, 2.505, 4.277], [10.667, 6.75, 0.353], [2.999, 6.109, 10.68], [10.786, 6.811, 8.984], [7.185, 4.649, 2.777], [5.739, 11.191, 6.023], [4.499, 2.307, 5.956], [9.581, 4.476, 7.563], [9.344, 9.217, 8.04], [1.597, 8.221, 0.799], [8.904, 9.163, 0.896], [7.221, 3.646, 5.687]], "Ti": [[1.014, 6.872, 6.334], [3.897, 7.686, 7.897]]}}, "structure_relaxed_by_dft": {"cubic_cell_side_angstrom": 11.648, "positions_angstrom": {"K": [[6.323, 5.238, 11.238], [3.723, 5.388, 2.911], [11.49, 5.216, 3.728], [3.63, 2.905, 1.027]], "O": [[9.044, 4.149, 11.344], [9.745, 0.584, 5.837], [0.458, 11.142, 5.479], [8.076, 9.841, 8.831], [5.7, 3.332, 6.255], [7.891, 9.844, 11.487], [5.484, 11.011, 7.606], [3.714, 9.269, 8.624], [1.833, 5.006, 10.153], [5.239, 7.621, 6.603], [5.702, 10.086, 10.036], [8.033, 8.834, 2.249], [10.742, 2.831, 1.246], [5.132, 9.898, 5.238], [7.113, 4.633, 4.414], [7.403, 6.244, 2.392], [2.309, 9.878, 4.079], [1.735, 3.435, 3.018], [2.508, 7.793, 6.785], [7.323, 11.289, 5.744], [7.584, 2.888, 9.797], [3.674, 0.16, 9.291], [2.525, 8.077, 2.123], [10.945, 6.274, 10.497], [6.524, 7.927, 4.249], [9.915, 1.748, 10.697], [0.494, 6.727, 8.148], [5.056, 0.866, 5.471], [9.856, 3.481, 8.785], [10.042, 9.667, 4.92], [3.822, 6.465, 9.262], [8.579, 3.891, 2.359], [7.363, 0.374, 10.065], [1.478, 5.101, 6.145], [0.114, 0.482, 0.471], [0.291, 10.963, 2.821], [10.172, 10.089, 1.12], [10.155, 8.304, 9.069], [8.11, 4.3, 6.849], [3.856, 5.435, 0.145], [7.819, 1.346, 7.653], [0.705, 2.711, 10.78], [8.728, 8.383, 6.747], [5.901, 4.07, 2.03], [3.568, 2.034, 7.267], [5.484, 1.954, 8.966], [0.216, 7.432, 1.12], [3.969, 7.809, 4.225], [1.156, 9.757, 0.588], [2.097, 0.885, 3.944], [3.549, 2.909, 4.792], [2.272, 7.507, 11.148], [10.927, 7.279, 5.869], [10.745, 4.134, 6.493], [9.348, 7.697, 0.329], [10.397, 5.47, 1.359], [9.614, 5.942, 8.209], [9.014, 7.334, 4.193], [1.025, 2.625, 5.557], [1.036, 3.374, 8.182], [7.859, 2.242, 5.212], [1.411, 7.325, 4.42], [10.37, 10.313, 7.439], [3.055, 2.683, 9.757]], "Si": [[7.72, 7.584, 3.243], [7.29, 10.414, 10.117], [1.3, 11.142, 4.083], [9.139, 3.058, 10.146], [5.228, 8.288, 5.118], [0.696, 3.767, 6.644], [11.241, 1.911, 11.637], [4.622, 10.538, 8.904], [2.486, 8.299, 3.751], [0.016, 10.713, 1.254], [3.906, 1.695, 8.807], [10.585, 10.846, 5.91], [9.666, 4.041, 1.198], [1.624, 3.493, 9.688], [8.205, 0.95, 6.115], [9.671, 8.155, 5.421], [7.032, 1.573, 9.046], [2.034, 2.505, 4.246], [10.641, 6.727, 0.361], [2.989, 6.085, 10.652], [10.776, 6.807, 8.965], [7.154, 4.637, 2.772], [5.728, 11.154, 6.008], [4.478, 2.301, 5.941], [9.558, 4.481, 7.542], [9.319, 9.207, 8.028], [1.606, 8.199, 0.793], [8.881, 9.142, 0.901], [7.19, 3.649, 5.677]], "Ti": [[1.023, 6.863, 6.323], [3.879, 7.649, 7.869]]}}, "run_times": ["melt and quench on the learned potential PET-MAD-S 1.6 (with VASP's single points, to correct its pressure), 6 runs (99 to 102 atoms): 6,884 to 8,413 s each on 4 vCPUs (AMD EPYC).", "r²SCAN+rVV10 relaxation in VASP, 6 runs (99 to 102 atoms): 276 to 1,702 s each on 16 vCPUs (AMD EPYC, Intel Xeon).", "r²SCAN response to a field in VASP, 4 runs (99 to 102 atoms): 1,676 to 3,079 s each on 16 vCPUs (AMD EPYC).", "r²SCAN+rVV10 force constants in VASP, 4 runs (99 to 102 atoms): 625 to 1,249 s each on 16 vCPUs (AMD EPYC, Intel Xeon).", "r²SCAN+rVV10 elastic constants in VASP, 6 runs (99 to 102 atoms): 979 to 2,275 s each on 16 vCPUs (AMD EPYC, Intel Xeon).", "HSE06 levels in VASP, 4 runs (99 to 102 atoms): 159 to 262 s each on 16 vCPUs (AMD EPYC).", "r²SCAN optical spectrum in VASP, 4 runs (99 to 102 atoms): 933 to 1,387 s each on 16 vCPUs (AMD EPYC).", "r²SCAN response to a field in VASP (again, by damped steps, as the Born charges had missed their sum rule) (99 atoms): 2,478 s on 16 vCPUs (AMD EPYC)."]}